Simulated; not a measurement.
{"material": "amorphous SiO₂/largely crystalline HfO₂ with an oxide layer of Zr", "family": "dipole layers between amorphous silica and largely crystalline hafnia", "design": {"dopant": "Zr", "codopant": null, "share": 50}, "added_cations_1e14_per_cm2": {"Zr": 7.26}, "method": "Learned potentials made this structure. NEP89 quenched the two films, and PET-MAD relaxed them, and then, with every mass set to 25 u, melted the middle of the stack at 5000 K, held it at 3200 K for 4.5 ps, cooled it to 1400 K in 9 ps and then to 100 K, and relaxed it. r²SCAN at 500 eV (PAW, Γ point, dipole correction) then relaxed it for up to 12 steps, towards 0.12 eV/Å. Atoms tagged 0 stayed where the potentials put them, and those tagged 2 moved as one body. The undoped stacks' and crystalline oxides' values were calculated beforehand in the DFT code, with the same PAW files. A threshold shift is the vacuum step of a blank, which is the same stack with a layer of HfO₂, less this stack's.", "check_against_measurements": "This method missed its check: for six elements, differences between mean shifts were 0.32 V off, where 0.25 was allowed and predicting no change gives 0.44. That supports a large change's direction, and not its size. The other quantities are unchecked. No measured shift was compared for Zr.", "limits": "There is no silicon channel, gate metal or fixed charge, and the layer was put at the interface by hand. The potentials have no explicit long-range electrostatics. PET-MAD's energies favour large dipoles more than r²SCAN's do, so it probably exaggerates differences between layers. The slab's free faces can set its gap. The melt's height is fixed by an assumed volume for each oxide, which the added thickness mostly repeats.", "note": "This is one small glass. Its step scatters from glass to glass by 0.6 to 1.2 V, depending on the layer, so only the mean of many is a prediction. A state's shares are as the DFT code divides it among the atoms, and another division would give other shares.", "zero_of_the_shifts": "The blank only adds HfO₂ to HfO₂, which should shift nothing, yet its vacuum step lies 0.26 ± 0.05 V from that of the stack with no layer, for an unknown cause. So the zero of these shifts is unsure by about that much, and those from the blank were mostly more negative than the measured ones. This layer's mean shift is negative from the blank and positive from the stack with no layer, so the calculation doesn't show which way it moves a threshold.", "threshold_shift_of_all_cells_V": {"mean": -0.075, "standard_error": 0.065, "cells": 125, "mean_from_the_stack_with_no_layer": 0.199}, "r2SCAN": {"vacuum_step_hafnia_less_silica_eV": -1.444, "slab_gap_eV": 4.321, "highest_filled_state_shares": {"O": 0.95, "Si": 0.01, "Hf": 0.02, "Zr": 0.03}, "lowest_empty_state_shares": {"O": 0.4, "Si": 0.0, "Hf": 0.55, "Zr": 0.05}, "threshold_shift_V": 0.075, "largest_force_left_eV_per_angstrom": 0.175, "dopants": {"Zr": {"effective_coordination_number": 4.76, "oxygen_bond_angstrom": 2.047, "share_of_its_oxygens_on_Si": 0.36, "share_of_its_oxygens_on_Hf": 0.58}}, "Si_O_Si_bridges": 40, "oxygens_on_one_Si": 16, "O_O_bonds": 0}, "structure_from_the_learned_potentials": {"cell_angstrom": [10.5, 10.5, 29.0], "elements": "O O Si O O O O Si Si O O Si O O O Si O O Si Si Si O O Si O O O Si O O Si Si O O O O O Si Si O O O Si Si O O Si O O Si O O O O O O O O O Si O Si Si O O O O Si Si O O Si Hf O O O Hf Hf O O O Hf O Hf O Hf Hf O O Hf Hf O O O O Hf O O O O Hf Hf O Hf Hf O O O O O O O O O Hf Hf Hf Hf O O O O O Hf O O Hf O O O O Hf O O O Hf Hf O O O Hf O O O Zr Zr O O Zr Zr O O O Zr O O O O Zr O O O Zr Zr O O O O", "tags": "100010111010110001101101111100110011101101010001000101011110010100001000112212121111212222222122211212122112112211121222122111111112122211221221111111111111111111111111", "positions_angstrom": [[9.62, 2.113, 10.888], [0.514, 7.755, 7.977], [7.578, 5.099, 6.016], [5.448, 2.96, 7.37], [10.239, 9.965, 10.867], [6.96, 9.418, 5.799], [8.586, 7.773, 11.129], [8.104, 4.184, 16.313], [2.67, 0.544, 9.449], [1.35, 4.02, 5.431], [2.112, 1.964, 16.464], [0.034, 3.964, 6.416], [1.256, 1.256, 9.68], [3.71, 8.376, 12.328], [3.249, 5.728, 5.662], [6.077, 6.374, 8.27], [7.47, 6.648, 5.442], [9.646, 6.199, 9.448], [10.216, 0.892, 10.042], [3.808, 7.034, 6.426], [2.874, 4.903, 10.427], [4.429, 2.455, 12.483], [5.039, 7.69, 5.597], [9.499, 0.464, 16.676], [0.187, 3.102, 13.493], [5.526, 9.202, 10.347], [7.839, 10.217, 10.416], [5.273, 8.928, 11.983], [6.71, 7.757, 7.703], [0.316, 5.029, 7.607], [6.426, 10.488, 9.731], [4.707, 1.116, 11.618], [4.504, 6.445, 7.8], [2.979, 3.756, 7.503], [0.421, 7.176, 18.241], [3.342, 0.449, 10.939], [8.493, 5.088, 11.482], [4.164, 3.02, 8.327], [8.343, 6.314, 10.431], [2.022, 0.802, 13.352], [4.05, 3.232, 5.179], [1.924, 5.91, 9.496], [5.555, 2.891, 5.764], [8.799, 9.344, 11.375], [9.461, 0.794, 8.61], [3.743, 1.508, 8.735], [9.966, 0.881, 7.08], [6.174, 7.873, 12.766], [0.534, 10.145, 6.768], [2.902, 4.169, 5.912], [2.411, 9.718, 8.507], [6.789, 6.297, 9.774], [6.595, 4.036, 5.252], [3.518, 5.811, 11.691], [0.008, 2.388, 6.804], [8.3, 3.864, 17.994], [4.362, 6.578, 14.335], [2.089, 7.151, 13.761], [8.518, 9.714, 12.923], [0.559, 6.25, 8.618], [9.084, 4.483, 5.85], [3.479, 6.832, 12.949], [1.488, 8.949, 7.421], [4.106, 4.087, 9.634], [8.576, 0.774, 6.27], [6.12, 1.372, 5.588], [6.996, 5.216, 7.551], [7.029, 0.372, 6.525], [9.148, 9.02, 14.267], [2.605, 8.134, 6.536], [6.599, 0.377, 8.149], [6.583, 7.89, 6.078], [1.729, 2.086, 18.472], [2.901, 8.926, 20.068], [6.452, 5.513, 23.813], [1.533, 0.265, 22.007], [4.37, 3.769, 19.752], [2.644, 9.012, 22.289], [7.19, 5.54, 16.41], [9.31, 3.763, 21.808], [5.501, 0.514, 17.655], [1.586, 5.436, 18.511], [0.46, 3.704, 18.041], [9.557, 3.701, 19.656], [4.01, 2.015, 23.777], [3.848, 0.846, 16.278], [0.058, 0.261, 23.394], [4.063, 0.265, 21.813], [9.259, 2.014, 23.768], [2.647, 2.014, 22.298], [7.894, 5.512, 22.285], [9.257, 5.517, 23.764], [6.454, 9.008, 23.814], [2.923, 1.964, 20.171], [1.201, 2.013, 23.821], [5.309, 0.259, 23.398], [4.061, 3.762, 21.814], [8.175, 9.106, 20.151], [5.413, 5.547, 20.03], [6.78, 3.76, 22.006], [4.264, 7.248, 19.667], [5.307, 7.26, 23.391], [5.545, 7.082, 18.059], [5.308, 3.761, 23.399], [7.896, 2.012, 22.291], [8.148, 5.485, 20.11], [2.885, 5.586, 20.152], [1.53, 3.763, 22.008], [5.415, 9.066, 19.501], [8.261, 0.496, 17.857], [9.308, 7.261, 21.802], [6.78, 0.261, 22.004], [5.761, 3.832, 18.222], [5.791, 1.331, 10.422], [6.801, 2.097, 18.254], [0.055, 3.762, 23.397], [6.845, 5.608, 18.502], [2.644, 5.514, 22.291], [1.2, 5.515, 23.815], [9.312, 0.266, 21.806], [2.97, 7.115, 18.014], [4.058, 7.26, 21.807], [6.453, 2.009, 23.817], [4.297, 0.223, 19.681], [8.081, 2.051, 19.995], [0.14, 1.89, 19.78], [9.434, 0.164, 19.692], [5.441, 1.925, 19.804], [8.488, 7.565, 14.438], [6.469, 4.948, 13.954], [0.16, 10.464, 17.773], [0.055, 7.262, 23.389], [0.195, 9.064, 19.866], [1.527, 7.263, 21.997], [4.01, 9.01, 23.764], [7.894, 9.011, 22.283], [6.626, 6.892, 14.528], [3.668, 9.816, 15.126], [6.778, 7.262, 21.996], [1.202, 9.009, 23.814], [9.491, 7.303, 19.701], [9.259, 9.013, 23.759], [4.008, 5.515, 23.769], [4.757, 2.16, 15.283], [9.076, 3.346, 12.288], [0.753, 3.461, 15.553], [8.878, 9.869, 15.665], [7.569, 2.414, 13.052], [1.576, 8.858, 18.289], [2.751, 6.873, 15.8], [2.447, 3.798, 14.401], [1.781, 8.529, 16.178], [9.472, 4.457, 15.56], [2.219, 2.733, 12.844], [1.962, 3.791, 11.143], [2.885, 0.225, 18.191], [2.949, 3.758, 18.364], [1.651, 5.371, 16.38], [6.044, 3.074, 14.087], [0.225, 9.115, 14.028], [0.129, 5.409, 19.948], [7.198, 2.866, 15.985], [2.131, 9.446, 13.901], [6.665, 8.794, 17.748], [6.242, 8.35, 15.943], [8.092, 7.384, 18.236], [9.968, 1.842, 16.083], [5.274, 10.442, 12.602]]}, "structure_after_r2SCAN": {"cell_angstrom": [10.5, 10.5, 29.0], "elements": "O O Si O O O O Si Si O O Si O O O Si O O Si Si Si O O Si O O O Si O O Si Si O O O O O Si Si O O O Si Si O O Si O O Si O O O O O O O O O Si O Si Si O O O O Si Si O O Si Hf O O O Hf Hf O O O Hf O Hf O Hf Hf O O Hf Hf O O O O Hf O O O O Hf Hf O Hf Hf O O O O O O O O O Hf Hf Hf Hf O O O O O Hf O O Hf O O O O Hf O O O Hf Hf O O O Hf O O O Zr Zr O O Zr Zr O O O Zr O O O O Zr O O O Zr Zr O O O O", "tags": "100010111010110001101101111100110011101101010001000101011110010100001000112212121111212222222122211212122112112211121222122111111112122211221221111111111111111111111111", "positions_angstrom": [[9.49, 2.147, 10.873], [0.514, 7.755, 7.977], [7.578, 5.099, 6.016], [5.448, 2.96, 7.37], [10.216, 10.018, 10.907], [6.96, 9.418, 5.799], [8.601, 7.786, 11.053], [7.688, 4.071, 15.927], [2.62, 0.556, 9.395], [1.35, 4.02, 5.431], [1.673, 1.808, 16.045], [0.034, 3.964, 6.416], [1.223, 1.285, 9.688], [3.573, 8.266, 11.966], [3.249, 5.728, 5.662], [6.077, 6.374, 8.27], [7.47, 6.648, 5.442], [9.658, 6.168, 9.46], [10.165, 0.953, 10.056], [3.808, 7.034, 6.426], [2.877, 4.898, 10.295], [4.174, 2.338, 12.298], [5.039, 7.69, 5.597], [9.164, 0.424, 16.322], [0.006, 3.126, 13.249], [5.496, 9.148, 10.196], [7.826, 10.208, 10.32], [5.154, 8.818, 11.788], [6.71, 7.757, 7.703], [0.316, 5.029, 7.607], [6.393, 10.454, 9.687], [4.59, 0.985, 11.54], [4.504, 6.445, 7.8], [2.979, 3.756, 7.503], [-0.048, 7.064, 17.904], [3.249, 0.259, 10.871], [8.393, 5.108, 11.466], [4.164, 3.02, 8.327], [8.326, 6.321, 10.4], [1.608, 0.862, 12.934], [4.05, 3.232, 5.179], [1.976, 5.979, 9.412], [5.555, 2.891, 5.764], [8.743, 9.354, 11.317], [9.461, 0.794, 8.61], [3.743, 1.508, 8.735], [9.966, 0.881, 7.08], [6.002, 7.717, 12.536], [0.534, 10.145, 6.768], [2.902, 4.169, 5.912], [2.411, 9.718, 8.507], [6.773, 6.304, 9.763], [6.595, 4.036, 5.252], [3.539, 5.685, 11.586], [0.008, 2.388, 6.804], [7.868, 3.797, 17.587], [4.089, 6.666, 14.202], [1.845, 7.067, 13.315], [8.278, 9.695, 12.825], [0.559, 6.25, 8.618], [9.084, 4.483, 5.85], [3.346, 6.787, 12.749], [1.488, 8.949, 7.421], [4.16, 4.091, 9.592], [8.576, 0.774, 6.27], [6.12, 1.372, 5.588], [6.996, 5.216, 7.551], [7.029, 0.372, 6.525], [8.992, 8.825, 14.025], [2.605, 8.134, 6.536], [6.599, 0.377, 8.149], [6.583, 7.89, 6.078], [1.202, 1.92, 18.06], [2.367, 8.822, 19.684], [5.882, 5.399, 23.38], [0.963, 0.151, 21.574], [3.852, 3.655, 19.312], [2.074, 8.898, 21.856], [6.806, 5.451, 16.046], [8.74, 3.649, 21.375], [5.035, 0.307, 17.294], [1.102, 5.331, 18.085], [-0.009, 3.582, 17.589], [9.059, 3.594, 19.252], [3.44, 1.901, 23.344], [3.293, 0.564, 15.819], [-0.512, 0.148, 22.961], [3.493, 0.152, 21.38], [8.689, 1.9, 23.335], [2.077, 1.901, 21.864], [7.324, 5.398, 21.852], [8.687, 5.404, 23.331], [5.884, 8.894, 23.38], [2.384, 1.822, 19.737], [0.631, 1.899, 23.388], [4.739, 0.145, 22.965], [3.491, 3.648, 21.38], [7.576, 9.067, 19.649], [4.888, 5.427, 19.614], [6.21, 3.646, 21.573], [3.758, 7.132, 19.256], [4.737, 7.146, 22.958], [5.095, 7.011, 17.685], [4.738, 3.647, 22.966], [7.326, 1.898, 21.858], [7.623, 5.35, 19.717], [2.359, 5.465, 19.732], [0.96, 3.649, 21.574], [4.881, 8.933, 19.205], [7.841, 0.43, 17.395], [8.738, 7.148, 21.369], [6.21, 0.147, 21.57], [5.287, 3.721, 17.81], [5.71, 1.25, 10.404], [6.277, 1.957, 17.794], [-0.515, 3.649, 22.963], [6.346, 5.497, 18.114], [2.074, 5.4, 21.858], [0.63, 5.401, 23.382], [8.742, 0.152, 21.373], [2.506, 7.008, 17.62], [3.488, 7.146, 21.374], [5.883, 1.895, 23.384], [3.806, 0.115, 19.275], [7.542, 1.931, 19.553], [-0.368, 1.836, 19.438], [8.907, 0.11, 19.29], [4.911, 1.824, 19.365], [8.273, 7.402, 14.192], [6.046, 4.858, 13.695], [-0.208, 10.576, 17.518], [-0.515, 7.148, 22.955], [-0.39, 8.968, 19.48], [0.957, 7.149, 21.563], [3.44, 8.896, 23.33], [7.324, 8.897, 21.85], [6.363, 6.806, 14.348], [2.985, 9.576, 14.541], [6.208, 7.148, 21.563], [0.632, 8.895, 23.38], [9.005, 7.162, 19.292], [8.689, 8.899, 23.326], [3.439, 5.401, 23.336], [4.366, 1.847, 14.987], [8.763, 3.343, 12.286], [0.425, 3.444, 15.254], [8.863, 9.634, 15.433], [7.181, 2.356, 12.841], [1.065, 8.774, 17.984], [2.182, 6.975, 15.4], [2.231, 3.767, 14.21], [1.177, 8.491, 16.006], [8.967, 4.27, 15.006], [1.981, 2.784, 12.601], [1.874, 3.8, 10.878], [2.44, 0.084, 17.763], [2.449, 3.63, 17.924], [1.11, 5.393, 15.966], [5.626, 2.986, 13.85], [0.032, 8.872, 13.528], [-0.375, 5.276, 19.528], [6.73, 2.76, 15.687], [1.802, 9.457, 12.97], [6.238, 8.724, 17.532], [6.014, 8.342, 15.665], [7.636, 7.221, 17.863], [9.546, 1.788, 15.659], [5.129, 10.295, 12.51]]}, "run_times": ["melt and quench of 2 cells with the learned potential PET-MAD, 64 runs (168 atoms): 2,068 to 5,684 s each on 4 vCPUs (AMD EPYC, Intel Xeon).", "r²SCAN relaxation, 127 runs (168 atoms): 86 to 1,013 s each on 16 vCPUs (AMD EPYC, Intel Xeon).", "HSE06 single point, 4 runs (168 atoms): 453 to 601 s each on 16 vCPUs (AMD EPYC)."]}